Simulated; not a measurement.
{"formula": "Li2CN2", "space_group": "I4/mmm", "property": "point defect", "of": {"defect": "Cu on Li's site"}, "method": {"name": "r²SCAN supercell at one k-point, searched from several starting structures in PBEsol, corrected for its size, and set against HSE06's band edges", "program": "VASP 6.6.1, with our DFT code for the band edges and the permittivity, and pydefect 0.10.1 for the correction", "known_error": "Twenty-nine levels of Ti to Cu, nearly all in tetrahedral semiconductors, were 0.2 eV from measured ones on average, but both in gaps of over 3.5 eV were 0.8 too high, and localised holes were up to 0.8 eV too deep; formation energies were 0.5 eV off for Schottky and Frenkel pairs, nearly all in halides, and a like calculation of neutral oxygen vacancies was 0.8 eV off."}, "notes": ["Charges from +2 to −2 were calculated, in a supercell of 80 atoms whose images lie 10.3 Å apart. There, at one mean-value k-point, away from Γ, VASP relaxed 16 defect structures with PBEsol, and then, with r²SCAN, the best at each charge that the defect held. A relaxation stops, often at its first step in the second functional, once it is predicted to gain under 4 meV more in the first or 8 meV in the second, and that gain is counted. One that runs out of steps may have up to 50 meV left. The size correction (after Kumagai and Oba) uses a static permittivity of 4.0 to 7.0 by axis.", "Where Cu has a partly filled d or f shell, its levels are less sure, since r²SCAN misplaces such a shell.", "N₂ is taken as no richer than at 1000 K and 1 bar, and all else is at 0 K.", "An electron that might trap itself beside it wasn't sought. Only the nearest neighbours are listed, so longer bonds may be left out. HSE06 often makes so wide a gap too narrow, by a few tenths of an eV or, in the widest, by over 2 eV, so levels may lie further from one edge or both than is given, and one just inside the true gap may be missed. The edges' error also passes into the formation energies of charged states, and of those with a shallow or localised carrier.", "The remaining notes are on the crystal's structure and ground state.", "The gap in r²SCAN is typically 20 to 30% too narrow, by our tests."], "caution": "The crystal's structure or ground state is in some doubt; see the notes after the results.", "values": {"host_band_gap_eV": 4.89, "stable_charges": [1, 0], "transition_levels": [{"charges": "+1/0", "above_valence_band_eV": 1.87, "below_conduction_band_eV": 3.02, "kind": "hole localised at the defect"}], "formation_energy_with_fermi_level_at_valence_band_top_eV": {"+1": 0.07, "0": 1.93, "-2": 12.17}, "formation_energy_with_fermi_level_in_mid_gap_eV": 1.93, "growth_for_these_energies": {"favours_the_defect": "most", "chemical_potentials_from_elements_at_0_K_eV": {"Cu": 0.0, "Li": -0.88}, "in_equilibrium_with": ["elemental C", "elemental Cu", "N₂ gas at 1000 K and 1 bar"]}, "unpaired_electrons": {"+1": 1, "0": 0}, "capture_of_a_carrier": {"charge_before": 1, "captures": "electron", "zero_phonon_line_eV": 3.03, "relaxation_energy_eV": 0.67, "mean_phonon_energy_meV": 118, "huang_rhys_factor": 5.7, "classical_barrier_to_nonradiative_capture_eV": 2.07, "emission_peak_if_radiative_eV": 2.35, "emission_width_at_300_K_eV": 0.67}}, "structure": {"cell": {"a": 3.656, "c": 8.705}, "sites": [["Li", "4d", 0, 0.5, 0.25], ["C", "2a", 0, 0, 0], ["N", "4e", 0, 0, 0.141]], "relaxed_in": "r²SCAN", "starting_structure": "a measured one from the Crystallography Open Database"}, "ground_state": {"method": "r²SCAN", "program": "our DFT code", "energy_above_hull_meV_per_atom": 0, "magnetic_order": "none"}, "notes_on_the_results": {"notes": ["Aligned by the mean electrostatic potential, HSE06's valence-band top lies 0.53 eV below r²SCAN's, and its conduction-band bottom 0.29 eV above r²SCAN's, whose gap is 4.07 eV with the supercell's settings. Unless it is said below, a deep level stays put while those edges move, so its depth changes by that edge's shift.", "At the level (+1/0) the hole is localised on a single Cu (one with 4 N neighbours). Its energy is taken from the orbital that it empties, in the distorted cell with that orbital filled, since r²SCAN would spread it out, and moves with the valence-band top from r²SCAN to HSE06. No negative state was found to be stable in the gap (though the crossing (0/−2) lies only 0.23 eV inside the conduction band).", "At a charge of 0, it has 4 N at 2.09 Å, where Li had 4 N at 2.06 Å. At a charge of +1 the defect has the localised hole. 83% of its orbital is on one Cu. The Cu's 4 bonds to N, of 2.09 Å, shorten by 0.06 Å.", "At a charge of −2 it or the atoms near it can rearrange, but the best such structure that was found misses being stable by 0.46 eV where it comes nearest: it has 2 N at 1.87 to 1.96 Å, where Li had 4 N at 2.06 Å (of which 2 N are now 2.93 Å away), and lies 1.0 Å off the site.", "At a charge of +1 the defect can capture an electron from the conduction-band bottom, which frees 3.03 eV. The atoms then move, by 1.5 amu^½ Å in mass-weighted distance, and give 0.67 eV to phonons, so the emission peaks at 2.35 eV. Of that relaxation, 0.37 eV is the correction for the cell's size, mostly for the ions' polarisation beyond it. The motion and its forces are only those within the cell. By the forces that set off that motion, the phonons' mean energy is 118 meV, and so the Huang–Rhys factor is 5.7. That makes the band 0.66 eV wide at half its height in the cold, and 0.67 eV at 300 K. The two states' parabolas cross 2.1 eV up, which is the classical barrier to capture without light. Any error in HSE06's gap passes into these energies. Stiff modes rule the phonons' mean energy, so the Huang–Rhys factor is a lower bound. This isn't the light of a transition within Cu's own d or f shells, which wasn't calculated. In our tests in GaN, this method's emission peaks were 0.15 to 0.9 eV too low.", "By this method a hole also traps itself in the perfect crystal, by 0.26 eV, so no more than the rest of its depth binds it to the defect.", "The remaining notes are on the crystal's structure and ground state.", "Learned potentials relaxed some other structures of this formula and put them higher, and DFT didn't calculate them, so one may still be lower."]}, "run_times": {"this_property": ["Our DFT code, r²SCAN single point (5 atoms, 147 k-points): 4 s on 4 vCPUs (AMD EPYC).", "Our DFT code, HSE06 single point with band energies (5 atoms, 75 k-points, bands at 1 k-point): 4 s on 16 vCPUs (AMD EPYC).", "Our DFT code, r²SCAN single point with band energies (5 atoms, 432 k-points, bands at 4 k-points): 5 s on 4 vCPUs (AMD EPYC).", "Our DFT code, r²SCAN DFPT Γ-point phonons, permittivity and Born charges with their ground state (5 atoms, 147 k-points, further k-points of its own for the field's response): 12 s on 4 vCPUs (AMD EPYC).", "pydefect, finite-size charge corrections, 19 runs: 2 to 4 s each on 4 vCPUs, summing to 59 s.", "Its runs, timed or not, include those on the perfect crystal, and any on an element, but not those behind its hull of competing phases."]}}